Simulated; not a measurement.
{"formula": "Gd2PtAl6Si4", "space_group": "R-3m", "property": "electric field gradients and quadrupole couplings", "method": {"name": "r²SCAN", "program": "dft", "known_error": "In our tests on 74 crystals, none a known magnet or with a U, 83 quadrupole couplings lay typically 10% from the measured ones, but small ones can be far off, and in four salts with nearly degenerate d orbitals Fe's Mössbauer splittings were mostly 1.6 to 3 times too large."}, "notes": ["Spin–orbit coupling is left out, which can move the gradients at and beside Gd and Pt. In our tests it moved some heavy elements' by next to nothing, and Bi's in Bi₂Se₃ by over half.", "The gradients are those of the magnetic state, whose order, uneven filling of the orbitals or slight distortion can give a site a gradient or an asymmetry that the structure's symmetry forbids.", "The remaining notes are on the crystal's structure and ground state.", "r²SCAN can choose the wrong magnetic order in a metal."], "caution": "Some of these results are doubtful; see the notes after them.", "structure": {"cell": {"a": 4.154, "c": 51.229}, "sites": [["Gd", "6c", 0, 0, 0.4334], ["Pt", "3a", 0, 0, 0], ["Al", "6c", 0, 0, 0.0493], ["Al", "6c", 0, 0, 0.1848], ["Al", "6c", 0, 0, 0.3183], ["Si", "6c", 0, 0, 0.1353], ["Si", "6c", 0, 0, 0.2668]], "relaxed_in": "r²SCAN", "starting_structure": "a measured one from the Crystallography Open Database"}, "values": {"sites": null}, "ground_state": {"method": "r²SCAN", "program": "dft", "energy_above_hull_meV_per_atom": 0, "magnetic_order": "ferromagnetic", "kind_of_order_is_decided_in_this_method": false}, "notes_on_the_results": {"notes": ["The gradients are for atoms at rest. Vzz is the tensor's principal value of largest size, in 10²¹ V/m², and η its asymmetry. A site's number counts its element's sites in the structure's order. None is given as a value, since a gradient at Pt didn't settle.", "The gradient at Pt didn't settle, since its Vzz of about −1.62 changes by 0.92 on a coarser mesh of k-points.", "Vzz at other sites: Gd +1.01, Al1 −2.13, Al2 −0.14, Al3 +2.49, Si1 −0.51, Si2 −1.03.", "At another element's site that isn't called unsure, a coarser mesh of k-points may change the gradient by up to a quarter, or by 0.04 × 10²¹ V/m² where it is small.", "The remaining notes are on the crystal's structure and ground state.", "The magnetic order is undecided, since the lowest states are too close to rank with confidence.", "A further run with spin–orbit coupling ended with markedly other moments than the ground state's, which may or may not be the coupling's doing."]}, "run_times": {"this_property": ["r²SCAN single point with electric field gradients, 2 runs (13 atoms, spin-polarised, 800 eV cutoff): 45 s (361 k-points) and 96 s (675 k-points) on 16 vCPUs (AMD EPYC)."]}}